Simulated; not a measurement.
{"formula": "AgCu2TaS4", "space_group": "P-42m", "property": "Bader charges", "method": {"name": "r²SCAN, with Bader's analysis of the density", "program": "our DFT code", "known_error": "In our tests on over 100 crystals, our DFT code's and VASP's mean charges of an element differed by 0.01 e in the median, and by about 0.3 e at most, in perchlorates, where our DFT code's match a calculation with all the electrons."}, "notes": ["A Bader charge is not an oxidation state: in a salt it's usually smaller, and in an alloy it also counts how the atoms share the space.", "Our own script averages the atoms' charges, and gives any maximum of the density on a bond between two like atoms of a non-metal or metalloid to those atoms.", "The values leave out spin–orbit coupling.", "The remaining notes are on the crystal's structure and ground state.", "r²SCAN puts Cu's and Ag's filled d levels too high, so such a compound's gap is typically 0.6 to 1.1 eV too narrow, and can close."], "values": {"mean_charges_e": {"Ag": 0.4, "Cu": 0.49, "Ta": 1.89, "S": -0.82}, "mean_basin_volumes_Å3": {"Ag": 23.5, "Cu": 14.1, "Ta": 13.2, "S": 29.4}}, "structure": {"cell": {"a": 5.536, "c": 5.982}, "sites": [["Ag", "1a", 0, 0, 0], ["Cu", "2f", 0.5, 0, 0.5], ["Ta", "1c", 0, 0, 0.5], ["S", "4n", 0.2467, 0.2467, 0.287]], "relaxed_in": "r²SCAN", "starting_structure": "a calculated one, made by putting other elements into a structure from the Materials Project or the Crystallography Open Database and relaxing it with the learned potential PET-OMat"}, "ground_state": {"method": "r²SCAN", "program": "our DFT code", "energy_above_hull_meV_per_atom": 0, "magnetic_order": "none"}, "run_times": {"this_property": ["Our DFT code, r²SCAN single point with Bader charges (8 atoms, 200 k-points): 17 s on 4 vCPUs (AMD EPYC)."]}}